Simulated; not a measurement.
{"formula": "KNdS2", "space_group": "R-3m", "property": "self-trapping of a carrier as a small polaron", "of": {"carrier": "electron"}, "method": {"name": "r²SCAN+rVV10 supercell at one k-point, searched from several distortions in PBEsol, with the carrier's self-interaction avoided by taking its energy from an orbital of the distorted, neutral cell and its forces from a run with a twentieth of it", "program": "VASP 6.6.1, with our DFT code for the permittivities", "known_error": "In 34 cases in oxides and halides, of which only three were free holes, it agreed with measurement on whether a carrier traps itself."}, "notes": ["A starting distortion around a single atom was calculated for Nd and K, and for no other element. The 4f shell of Nd is frozen, so the electron can't go into it here. If it does in the real crystal, it is trapped more deeply.", "The remaining notes are on the crystal's structure and ground state.", "Nd is calculated as trivalent, with its 4f electrons held in the core, so their moment and levels are left out. Its PAW file is pslibrary's, regenerated with an added f projector that was set by agreement with VASP.", "The gap in r²SCAN+rVV10 is usually too narrow, but the 4f levels that are left out, above all Pr's and Tb's, can really lie inside a wide gap, and make the real one narrower still."], "caution": "The crystal's structure or ground state is in some doubt; see the notes after the results.", "values": {"trapping_energy_eV": 0.0}, "structure": {"cell": {"a": 4.17, "c": 21.857}, "sites": [["K", "3a", 0, 0, 0], ["Nd", "3b", 0, 0, 0.5], ["S", "6c", 0, 0, 0.237]], "relaxed_in": "r²SCAN+rVV10", "starting_structure": "a measured one from the Crystallography Open Database"}, "ground_state": {"method": "r²SCAN+rVV10", "program": "our DFT code", "energy_above_hull_meV_per_atom": 0, "magnetic_order_without_4f_moments": "none"}, "notes_on_the_results": {"notes": ["The supercell has 48 atoms, and its images lie 11.3 Å apart. In that cell, at one mean-value k-point, away from Γ, VASP relaxed three starting distortions with PBEsol, in which none bound the electron, and then the likeliest of them with r²SCAN+rVV10. In r²SCAN+rVV10, at that k-point, the undistorted cell's lowest empty orbital is 77% on Nd, 12% on S and 11% on K, counting only what lies within spheres about the atoms, which would miss much of it if it is s-like.", "No self-trapped electron was found. From the likeliest starting structure it spread too far to count as localised in both functionals, even when the forces that it exerts on the atoms were artificially increased. So the trapping energy is given as 0. A large polaron, wider than the cell, isn't ruled out.", "The remaining notes are on the crystal's structure and ground state.", "Learned potentials relaxed some other structures of this formula and put them higher, and DFT didn't calculate them, so one may still be lower."]}, "run_times": {"this_property": ["Our DFT code, r²SCAN single point, 2 runs (4 atoms): 9 s (108 k-points) and 13 s (392 k-points) on 4 vCPUs (Intel Xeon).", "Our DFT code, r²SCAN single point with band energies, 2 runs (4 atoms, 108 k-points): 6 s (bands at 8 k-points) and 10 s (bands at 68 k-points) on 4 vCPUs (Intel Xeon).", "Our DFT code, r²SCAN DFPT Γ-point phonons, permittivity and Born charges with their ground state (4 atoms, 108 k-points, 144-point k-mesh for the field's response in a reduced basis, 400-point k-mesh for the sum of the electric susceptibility): 4.4 min on 4 vCPUs (Intel Xeon).", "pydefect, finite-size charge corrections: 3 s on 4 vCPUs (Intel Xeon)."]}}